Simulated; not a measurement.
{"formula": "FePd2", "space_group": "I4/mmm", "property": "dilute substitutional solute", "of": {"solute": "Si"}, "method": {"name": "r²SCAN supercell, relaxed in a fixed cell and corrected for its strain", "program": "dft", "known_error": "In pure non-magnetic metals, plain r²SCAN missed 22 measured heats of solution by 0.13 eV on average and up to 0.5, 32 changes of volume by 0.6 Å³ and up to 3.8, with transition metals' the worst, and 18 bindings with a vacancy by 0.07 eV and up to 0.2, and all three heats at saturation were 0.3 to 0.7 eV too high; no compound was checked; no magnet was checked in this functional."}, "notes": ["One atom of Si took the place of one of Fe or Pd in a ferromagnetic supercell of 51 atoms that repeats every 9.8 Å, and the atoms were relaxed in the fixed cell. Each of two unlike sites was calculated.", "The remaining notes are on the crystal's structure and ground state.", "r²SCAN can give a metal moments that are too large, or that the real one lacks, and can choose the wrong order."], "values": {"replaces": "Fe", "heat_of_solution_from_its_element_eV": -1.46, "chemical_potential_of_the_replaced_atom_for_that_heat_from_its_element_eV": -0.19, "heat_of_solution_at_saturation_eV": 0.44, "change_of_volume_Å3_per_solute_atom": 0.1}, "structure": {"cell": {"a": 2.745, "c": 11.269}, "sites": [["Fe", "2a", 0, 0, 0], ["Pd", "4e", 0, 0, 0.3418]], "relaxed_in": "r²SCAN", "starting_structure": "a calculated one from the Alexandria database"}, "ground_state": {"method": "r²SCAN", "program": "dft", "energy_above_hull_meV_per_atom": 0, "magnetic_order": "ferromagnetic"}, "notes_on_the_results": {"notes": ["Its heat of solution on Fe is −1.46 eV, counted from Si (space group Fd-3m), so dissolving it gives off heat. That is for the growth of the host that favours the solute most, with a chemical potential, counted from the element at 0 K, of −0.19 eV for Fe, in equilibrium with solid Fe₂Pd₇ (structure by analogy). The heat would be −0.73 eV on Pd, in the growth that favours each. So those differences needn't be site preferences. The Si prefers the site of Fe to that of Pd by 0.83 eV where the host is grown poorest in Fe, and the site of Fe to that of Pd by 0.54 eV where it is poorest in Pd. At saturation the heat on Fe is 0.44 eV, with chemical potentials, counted from the elements at 0 K, of −1.72 eV for Si and −0.01 eV for Fe, in equilibrium with solid Fe₃Pd from our own calculations and solid Pd₃Si from the Materials Project. That heat depends on how stable solid Fe₃Pd really is, for which only a predicted structure was used. The higher the heat at saturation, the less dissolves.", "With the Si on Fe, relaxing moves the nearest atoms: 8 Pd by 0.11 Å inwards; 4 Fe by 0.19 Å outwards. The Si stays on the site, and as nearest neighbours has 8 Pd at 2.52 Å and 4 Fe at 2.94 Å. By the cell's stress and the host's bulk modulus, each atom of Si would hardly change the crystal's volume, by 0.1 Å³. The Si has next to no moment. It changes the crystal's net moment by −4.05 μB.", "On Pd the Si would change the volume by −2.2 Å³, and has 8 Pd at 2.61 to 2.67 Å and 4 Fe at 2.80 Å.", "No site between the atoms was calculated. Each cell was relaxed again after the Si had been pushed 0.3 Å off its place, so that no symmetry could hold it. That gained no more than 0.02 eV. A lower form may still have been missed. Zero-point motion and the entropy of vibrations are left out."]}, "run_times": {"this_property": ["Choice of a supercell: 4 s on 16 vCPUs (AMD EPYC).", "r²SCAN single point, 6 runs (spin-polarised): from 31 s (3 atoms, 3,264 k-points) to 7.2 min (51 atoms, 192 k-points) on 16 vCPUs, summing to 17 min.", "r²SCAN relaxation in a fixed cell, 6 runs (51 atoms, 3×3×3 k-mesh, spin-polarised): from 78 s (6 steps) to 5.5 min (5 steps) on 16 vCPUs (Intel Xeon), summing to 18 min.", "Together these used 9.5 vCPU-hours.", "Its runs, timed or not, include those on the perfect crystal, but not any shared ones behind its elements' energies and its competing phases."]}}